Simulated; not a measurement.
{"formula": "Sr2AlRuO6", "space_group": "Fm-3m", "property": "lattice thermal conductivity", "of": {"temperature_K": 300}, "method": {"name": "the phonons' Boltzmann equation with three-phonon, four-phonon and isotope scattering but none by spins, and wave-like tunnelling between branches, on forces from r²SCAN", "program": "The DFT code, phono3py 4.13 and FourPhonon 1.3, with our own scripts for the force constants", "known_error": "In our test of r²SCAN near 300 K on 44 crystals that are bonded in three dimensions, it lay typically 13% above single crystals' measured values and 50% above polycrystals', and one in ten was off by a factor of 2. None of those was a metal or a magnet, or held hydrogen."}, "notes": ["The crystal is taken as perfectly ordered, and any mixing of its elements on one kind of site, as in a solid solution, would usually lower the conductivity, and greatly if their masses differ widely.", "The conductivity is a mean over directions, for the perfect lattice as it is at 0 K, whether or not that survives to this temperature.", "The force constants were fitted to the forces in 26 randomly displaced supercells, with Born charges found by perturbation theory with PBEsol+U, on the crystal as relaxed in that, with a U of 3.5 eV on Ru.", "The strongest bonds set the cubic forces' share, which says little of a loosely held atom.", "The carriers' medians are weighted by the heat that each mode carries, and that of the free path needn't be the product of the other two. These medians follow whichever modes still carry the heat, so more scattering can raise them.", "Branches are counted from the lowest at each wavevector.", "The phonons' mesh has 729 wavevectors, and a listed mode's share of the heat is that of all its equivalent wavevectors together. The modes nearest Γ also stand for the longer waves that the mesh misses, so their shares, and those of the lowest frequencies, depend on the mesh. The four-phonon rates are sampled at random, so the lifetime and share of a mode that is scattered mostly that way can be far off.", "Tunnelling between branches is in the conductivity, and is left out of the shares of the heat and of the medians.", "The heat capacity and the diffusivity too are the vibrations' alone.", "Wavevectors q are in the reciprocal axes of the conventional cell.", "The remaining notes are on the crystal's structure and ground state.", "r²SCAN can choose the wrong magnetic order, or give one to a crystal that really has none."], "caution": "The crystal's structure or ground state is in some doubt; see the notes after the results.", "structure": {"cell": {"a": 7.695}, "sites": [["Sr", "8c", 0.25, 0.25, 0.25], ["Al", "4a", 0, 0, 0], ["Ru", "4b", 0.5, 0.5, 0.5], ["O", "24e", 0.2471, 0, 0]], "relaxed_in": "r²SCAN", "starting_structure": "a calculated one from the Alexandria database"}, "values": {"conductivity_W_per_m_K": 8.5, "isotopically_pure_conductivity_W_per_m_K": 8.6, "conductivity_in_100_nm_grains_W_per_m_K": 7.2, "frequency_below_which_heat_is_carried_in_100_nm_grains_cm-1": {"50%": 150, "90%": 365}, "percent_of_heat_by_the_lowest_three_branches_in_100_nm_grains": 33, "lattice_thermal_diffusivity_mm2_per_s": 3.0, "isochoric_heat_capacity_MJ_per_m3_K": 2.84, "heat_carriers": {"median_free_path_nm": 7.1, "median_speed_km_per_s": 3.6, "median_lifetime_ps": 2.6, "percent_of_heat_capacity_that_carries_half_the_heat": 5.2}, "frequency_below_which_heat_is_carried_cm-1": {"50%": 125, "90%": 357}, "percent_of_heat_by_frequency_cm-1": {"0 to 50": 9, "50 to 100": 28, "100 to 150": 20, "150 to 200": 15, "200 to 250": 10, "250 to 300": 4, "300 to 350": 3, "350 to 400": 6, "over 400": 5}, "percent_of_heat_by_branch": {"1": 15, "2": 15, "3": 9, "4": 12, "5": 3, "6": 4, "7 to 30": 43}, "modes_that_carry_the_most_heat": [{"branch": 3, "at": "q = (1/9, 1/9, 1/9)", "equivalent_wavevectors": 8, "frequency_cm-1": 63, "speed_km_per_s": 7.3, "lifetime_ps": 12, "percent_of_heat": 5.6}, {"branch": 4, "at": "q = (1/3, 1/9, 1/9)", "equivalent_wavevectors": 24, "frequency_cm-1": 111, "speed_km_per_s": 5.4, "lifetime_ps": 8.4, "percent_of_heat": 4.8}, {"branch": 4, "at": "q = (2/9, 0, 0)", "equivalent_wavevectors": 6, "frequency_cm-1": 70, "speed_km_per_s": 6.8, "lifetime_ps": 8.4, "percent_of_heat": 2.5}, {"branch": 1, "at": "q = (1/9, 1/9, 1/9)", "equivalent_wavevectors": 8, "frequency_cm-1": 35, "speed_km_per_s": 4.1, "lifetime_ps": 15, "percent_of_heat": 2.4}, {"branch": 2, "at": "q = (1/9, 1/9, 1/9)", "equivalent_wavevectors": 8, "frequency_cm-1": 35, "speed_km_per_s": 4.1, "lifetime_ps": 15, "percent_of_heat": 2.4}, {"branch": 1, "at": "q = (1/3, 1/9, 1/9)", "equivalent_wavevectors": 24, "frequency_cm-1": 66, "speed_km_per_s": 3.7, "lifetime_ps": 8.6, "percent_of_heat": 2.3}, {"branch": 2, "at": "q = (1/3, 1/9, 1/9)", "equivalent_wavevectors": 24, "frequency_cm-1": 67, "speed_km_per_s": 3.6, "lifetime_ps": 8.2, "percent_of_heat": 2.2}, {"branch": 4, "at": "q = (2/9, 2/9, 0)", "equivalent_wavevectors": 12, "frequency_cm-1": 98, "speed_km_per_s": 6.1, "lifetime_ps": 5.5, "percent_of_heat": 2.2}], "heat_capacity_weighted_anharmonic_linewidth_percent_of_frequency": 2.0, "cubic_forces_at_classical_thermal_displacements_percent_of_harmonic": 15, "four_phonon_percent_of_heat_carrying_phonons_scattering": 18, "tunnelling_percent_of_conductivity": 8}, "ground_state": {"method": "r²SCAN", "program": "dft", "energy_above_hull_meV_per_atom": 0, "magnetic_order": "antiferromagnetic"}, "notes_on_the_results": {"notes": ["The forces are those of the antiferromagnetic state that was calculated, at 0 K. Its spins then have less symmetry than the crystal, so the fit averages the force constants over their domains, and misses the harmonic forces by 1.6%. Heat that the spins carry is left out, and so is their scattering of phonons. That scattering would lower the lattice's part, above all where the spins are disordered. In our test at 300 K, MnF₂, MnO and MnTe, and NiO and Fe₂O₃ with a U, came out at 0.7 to 1.4 times their measured conductivities, but Cr₂O₃ at 3.4 times.", "The conductivity would be 26% higher without four-phonon scattering, and 4% lower in the relaxation-time approximation.", "Our own correction for the longest sound waves, which phono3py's mesh samples poorly, gives 8% of the conductivity.", "The grains' walls are taken to scatter every phonon. The conductivity in grains includes 0.69 W/(m K) of tunnelling, which was calculated again with the walls' scattering added to the modes' widths.", "Tunnelling isn't calculated again for the mean values without four-phonon scattering and with one isotope of each element, but is held at 0.69 W/(m K).", "By the fitted force constants, the lowest optical mode at Γ is 57 cm⁻¹, with 100% of its kinetic energy on O; and the lowest mode of the waves that double the cell, at X, is 93 cm⁻¹, moving the atoms mostly across the wavevector, with 100% of its kinetic energy on O. A mode can be low because its atoms are heavy, so these shares needn't show which atom is held most loosely. But a separate calculation by frozen waves gave 42 cm⁻¹ for the lowest optical mode at Γ. So at least one of the two calculations is off there, and the conductivity may be too.", "A separate calculation of its harmonic spectrum, by frozen waves, found no imaginary mode at its own wavevectors.", "The remaining notes are on the crystal's structure and ground state.", "Without a U, the gap in r²SCAN of a compound with moments on an open d shell can be several times too narrow.", "The ground state leaves out spin–orbit coupling, which is strong on Ru, and can change or remove the moments, and with them the order and any gap."]}, "run_times": {"this_property": ["Drawing of randomly displaced supercells: 1 s on 4 vCPUs (AMD EPYC).", "r²SCAN single point, 30 runs (spin-polarised): from 18 s (60 atoms, 12 k-points) to 79 s (100 atoms, 18 k-points) on 16 vCPUs (AMD EPYC), summing to 18 min.", "PBEsol+U single point, 3 runs (20 atoms, spin-polarised): from 6 s (36 k-points) to 25 s (256 k-points) on 4 vCPUs (AMD EPYC), summing to 47 s.", "PBEsol+U relaxation (20 atoms, 96 k-points, spin-polarised, 5 steps): 8 s on 16 vCPUs (AMD EPYC).", "PBEsol+U single point with band energies, 2 runs (20 atoms, 245 k-points, spin-polarised): 9 s (bands at 19 k-points) and 18 s (bands at 79 k-points) on 16 vCPUs (AMD EPYC).", "PBEsol+U DFPT permittivity and Born charges with their ground state (20 atoms, 96 k-points, further k-points of its own for the field's response, spin-polarised): 49 s on 16 vCPUs (AMD EPYC).", "phono3py and FourPhonon, phonon Boltzmann transport with three-phonon scattering and randomly sampled four-phonon processes, after a fit of force constants to given forces (10 atoms, 729 three-phonon q-points): 47 s on 16 vCPUs (Intel Xeon).", "Together these used 5.4 vCPU-hours."]}}